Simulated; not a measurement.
{"formula": "MgSe2", "space_group": "Pa-3", "property": "doping limits", "method": {"name": "r²SCAN supercells of the charged native defects, at one k-point, corrected for their size, and set against HSE06's band edges", "program": "VASP 6.6.1, with our DFT code for the band edges and the permittivity, and pydefect 0.10.1 for the correction", "known_error": "Where two crystals' limits differed by 0.75 eV or more, the one with the lower value had reached the higher measured carrier density in 26 of 26 p-type pairs, mostly against three oxides, and 36 of 47 n-type ones, and in wide gaps the limits can be too hopeful by 0.7 eV or more."}, "notes": ["A limit is the Fermi level at which the first of these native defects costs nothing, and says nothing of whether a dopant dissolves or is shallow.", "The remaining notes are on the crystal's structure and ground state.", "The gap in r²SCAN is typically 20 to 30% too narrow, by our tests."], "values": {"host_band_gap_eV": 2.64, "p_type_limit_above_valence_band_eV": -0.08, "n_type_limit_below_conduction_band_eV": 0.83, "growth_for_these_limits": "the best for each doping"}, "structure": {"cell": {"a": 6.473}, "sites": [["Mg", "4a", 0, 0, 0], ["Se", "8c", 0.394, 0.394, 0.394]], "relaxed_in": "r²SCAN", "starting_structure": "a calculated one from the Materials Project"}, "ground_state": {"method": "r²SCAN", "program": "our DFT code", "energy_above_hull_meV_per_atom": 0, "magnetic_order": "none"}, "notes_on_the_results": {"notes": ["The limits are from vacancies of Mg and Se; the vacancy of a whole Se₂ group; interstitial Mg and Se; the antisites Mg on Se and Se on Mg. Net charges are in brackets, with any spin. The elements' usual charges are no guide here, so each is taken with its electrons paired at growing charges of both signs, up to one that is too great for it, and beyond 4 only as far as its ions' full charges lead. One that involves only Mg keeps its usual charge, though. Unpaired electrons are tried where one of those states has a level for them. A listed state needn't be the defect's stable one anywhere in the gap, and at a high charge may include carriers that the host traps beside it. A defect that rebuilds its bonds in a way that wasn't calculated may cost less, which would make a limit too hopeful. No group was calculated as an interstitial. The supercell has 48 atoms, and its images lie 11.2 Å apart. There, at one mean-value k-point, away from Γ, VASP relaxed 58 defect structures with PBEsol, and then, with r²SCAN, each defect's best at each charge that it held. A relaxation stops, often at its first step in the second functional, once it is predicted to gain under 4 meV more in the first or 8 meV in the second, and that gain is counted. One that runs out of steps may have up to 50 meV left. The size correction (after Kumagai and Oba) uses a static permittivity of 10.1.", "Aligned by the mean electrostatic potential, HSE06's valence-band top lies 0.34 eV below r²SCAN's, and its conduction-band bottom 0.23 eV above r²SCAN's, whose gap is 2.07 eV with the supercell's settings. The chemical potentials are bounded by the crystal's competing phases, calculated in our DFT code with r²SCAN at 0 K. Any lower form of its own formula is ignored.", "p-type limit: −0.08 eV, counted from the valence-band top into the gap, and so inside the band. Only with the Fermi level there would Se on Mg (2+) cost nothing. In a gap this wide, the error in that edge leaves it open whether p-type doping is hindered. This is in the growth that favours p-type doping most, with chemical potentials, counted from the elements at 0 K, of −2.91 eV for Mg and −0.03 eV for Se, in equilibrium with solid MgSe from the Materials Project.", "In that growth, with the Fermi level at the valence-band top, the formation energies, in the order in which the donors would pin it, are 0.17 eV for Se on Mg (2+), 0.96 eV for the Se₂ vacancy (2+), 1.65 eV for interstitial Mg (2+), 1.69 eV for interstitial Se (2+), 1.89 eV for Mg on Se (2+), 0.98 eV for Se on Mg (+, spin 1/2), 2.14 eV for interstitial Se (+, spin 1/2) and 2.21 eV for interstitial Mg (+, spin 1/2). Se on Mg (2+) has 6 Se at 2.72 Å, where Mg had 6 Se at 2.73 Å.", "n-type limit: 0.83 eV, counted from the conduction-band bottom into the gap. With the Fermi level there, the Mg vacancy (2−) costs nothing. This is in the same growth.", "In that growth, with the Fermi level at the conduction-band bottom, the formation energies, in the order in which the acceptors would pin it, are −1.67 eV for the Mg vacancy (2−), −0.91 eV for Se on Mg (4−), −0.34 eV for Se on Mg (3−, spin 1/2), 0.23 eV for Mg on Se (4−), 0.17 eV for Se on Mg (2−), 0.29 eV for the Mg vacancy (−, spin 1/2), 0.89 eV for the Se₂ vacancy (2−), 1.98 eV for interstitial Se (4−), 1.50 eV for interstitial Se (3−, spin 1/2), 1.28 eV for Mg on Se (2−), 1.56 eV for interstitial Se (2−), 1.22 eV for Se on Mg (−, spin 1/2), 1.96 eV for interstitial Se (−, spin 1/2), 2.01 eV for the Se₂ vacancy (−, spin 1/2) and 2.84 eV for Mg on Se (−, spin 1/2). Where a defect costs more at a greater charge, by these energies it never takes that charge with the Fermi level in the gap. For the Se₂ vacancy (4−), a lower form of interstitial Se (4−), Mg on Se (5−) and Se on Mg (5−) there is only a rough estimate from PBEsol, by which each would pin the Fermi level later. Around the Mg vacancy (2−), its 6 nearest Se (at first 2.73 Å away) move by under 0.05 Å on average.", "HSE06 often falls short in a gap this wide. DD-RSH-CAM, a hybrid whose exact exchange follows the crystal's screening in r²SCAN, puts the band edges 3.0 eV apart, by our DFT code and without spin–orbit coupling. With its edges in place of HSE06's, the same defects would give a p-type limit of 0.07 eV and an n-type limit of 1.06 eV. In our tests on four oxides and nitrides, published n-type limits lay within about 0.2 eV of DD-RSH-CAM's, and three p-type ones between the two hybrids'.", "The Se vacancy (2+), the Se vacancy (+), the Se₂ vacancy (4+), the Se₂ vacancy (3+), interstitial Se (4+), interstitial Se (3+), Mg on Se (4+), Mg on Se (3+), Se on Mg (4+) and Se on Mg (3+) are left out, since each doesn't hold that charge here, and takes electrons from the valence band or from distant atoms. The Se vacancy (2−) and the Se vacancy (−) are left out, since each doesn't hold that charge here, and gives electrons to the conduction band or to distant atoms. Whether a defect holds a charge was tested only in PBEsol or r²SCAN, so a state that is left out might be held with the Fermi level between r²SCAN's band edge and HSE06's. The p-type limit lies beyond r²SCAN's own band edge, so such a state could pin the Fermi level sooner. A hole or an electron in a wide orbital that is made of a band's own states is taken to move with that band's edge from r²SCAN to HSE06. The formation energies above include that change, which is 0.34 eV for the Mg vacancy (−, spin 1/2)."]}, "run_times": {"this_property": ["Our DFT code, r²SCAN single point (12 atoms, 32 k-points): 5 s on 4 vCPUs (AMD EPYC).", "Our DFT code, HSE06 single point with band energies (12 atoms, 32 k-points, bands at 2 k-points): 33 s on 16 vCPUs (AMD EPYC).", "Our DFT code, r²SCAN single point with band energies (12 atoms, 5×5×5 k-mesh, bands at 4 k-points): 9 s on 4 vCPUs (AMD EPYC).", "Our DFT code, r²SCAN DFPT Γ-point phonons, permittivity and Born charges with their ground state (12 atoms, 54 k-points, further k-points of its own for the field's response): 22 s on 16 vCPUs (AMD EPYC).", "pydefect, finite-size charge corrections, 81 runs: 1 to 4 s each on 4 vCPUs, summing to 3.4 min.", "Our DFT code, r²SCAN DFPT permittivity and Born charges with their ground state (12 atoms, 54 k-points, further k-points of its own for the field's response): 11 s on 16 vCPUs (AMD EPYC).", "Our DFT code, RPA@r²SCAN dielectric matrix at one q-point with its ground state (12 atoms, 4 k-points, 1,131 empty bands, 150 eV screening cutoff): 21 s on 16 vCPUs (AMD EPYC).", "Our DFT code, DD-RSH-CAM single point (12 atoms, 32 k-points): 27 s on 16 vCPUs (AMD EPYC).", "Our DFT code, DD-RSH-CAM's screened stand-in single point with band energies (12 atoms, 32 k-points, bands at 2 k-points): 34 s on 16 vCPUs (AMD EPYC).", "Its runs, timed or not, include those on the perfect crystal, and any on an element, but not those behind its hull of competing phases."]}}